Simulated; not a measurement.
{"series": "A molecule breaks one of a surface atom's bonds (the etchant: H₂O; the proton's relay: NH₃; the surface: α-cristobalite SiO₂(101) with 4.9 single silanols per nm²; the site: 1; the atom's end groups at first: (OH); the kind of bond: one to the solid; the earlier steps' gas: H₂O)", "what_changes": "the number of earlier steps on that atom", "about": "These values are gathered from the members' own records, and the series may have further members that aren't given here. A pair of members is compared in the methods that have both. The methods disagree on it if two put it in opposite orders, each by more than any stated margin, and it's otherwise too close to tell if one is within that margin. Signs are counted likewise. A percentage is null where the mean size is within the margin. Agreement between methods doesn't show that they're right.", "quantities": [{"quantity": "the barrier from the lowest earlier minimum on the surface to the saddle, in eV", "methods_and_checks": ["Plane-wave PAW DFT on slabs in VASP 6.6.1, with no zero-point terms. A learned potential proposed the structures, r²SCAN+rVV10 converged them, and any other method is a single point on those. Where 17 saddles from the same search were set against experiments, mostly for small molecules on silicon and metals, r²SCAN+rVV10's energy from the gas was off by 0.38 eV on average (70% of their mean size), and too low in 16. Against seven measured activation energies of eliminations from silanes, halodisilanes and germanes in the gas, r²SCAN+rVV10 with zero-point terms was off by 0.18 eV on average (8%), and missed our mark on the changes between like reactions (0.28 eV off, or about 100% of their mean size). On those molecules ωB97M-V (7%) and CCSD(T) (5%) met our marks. The highest step of one atom's removal didn't predict the measured activation energies of eight whole etches of Si and SiO₂, and missed our mark. Three of those, all by halogens or their atoms, had a stage for which no path to a stable product was found, and the other five were off by 0.8 eV on average (about 80%). These checks, and any counts of repeated searches, are from calculations in our DFT code, another code. The quickest 26 of 28 steps that were searched afresh in both codes had the same sort of outcome, though in one a search found only a part of the path. Their r²SCAN+rVV10 barriers and other energies differed by a mean 0.018 eV (under 2%), and by at most 0.05 eV but for two reaction energies (0.13 and 0.28 eV), whose searches probably found different products. The other 2 weren't compared. RPBE has no dispersion term, so can put a state that dispersion binds, as it does a large adsorbed molecule, far too high. The methods' agreement is therefore also counted without it. A value “on a cluster” is a hybrid's on the slab, corrected to the named method on a cluster that is cut from it, and so isn't independent of that hybrid's."], "members": [{"member": "0, (*O)₃Si(OH), bond to *O (a back bond)", "r²SCAN+rVV10": 1.02, "CCSD(T) on a cluster": 1.22, "HSE06-D3(BJ)": 1.12, "rev-vdW-DF2": 1.04, "RPBE": 1.48, "ωB97M-V on a cluster": 1.14}, {"member": "1, (*O)₂Si(OH)₂, bond to *O (a back bond)", "note": "Only a later part of the step has a saddle."}, {"member": "2, (*O)Si(OH)₃, bond to *O (a back bond)", "r²SCAN+rVV10": 1.09, "CCSD(T) on a cluster": 1.26, "HSE06-D3(BJ)": 1.24, "rev-vdW-DF2": 1.08, "RPBE": 1.52, "ωB97M-V on a cluster": 1.2}], "agreement": {"margin": 0.03, "all methods but CCSD(T) on a cluster and RPBE and ωB97M-V on a cluster": {"on_each_member's_sign": {"agree": 2, "disagree": 0}, "on_each_pair's_order": {"agree": 1, "disagree": 0}}, "all methods": {"on_each_member's_sign": {"agree": 2, "disagree": 0}, "on_each_pair's_order": {"agree": 1, "disagree": 0}}, "HSE06-D3(BJ) against r²SCAN+rVV10": {"on_each_member's_sign": {"agree": 2, "disagree": 0}, "on_each_pair's_order": {"agree": 1, "disagree": 0}, "mean_difference": 0.125, "mean_absolute_difference_as_percent_of_the_mean_size": 11.8, "mean_absolute_difference_in_changes_between_members_as_percent_of_their_mean_size": 71.4}, "rev-vdW-DF2 against r²SCAN+rVV10": {"on_each_member's_sign": {"agree": 2, "disagree": 0}, "on_each_pair's_order": {"agree": 1, "disagree": 0}, "mean_difference": 0.005, "mean_absolute_difference_as_percent_of_the_mean_size": 1.4, "mean_absolute_difference_in_changes_between_members_as_percent_of_their_mean_size": 42.9}, "CCSD(T) on a cluster against r²SCAN+rVV10": {"on_each_member's_sign": {"agree": 2, "disagree": 0}, "on_each_pair's_order": {"agree": 1, "disagree": 0}, "mean_difference": 0.185, "mean_absolute_difference_as_percent_of_the_mean_size": 17.5, "mean_absolute_difference_in_changes_between_members_as_percent_of_their_mean_size": 42.9}, "RPBE against r²SCAN+rVV10": {"on_each_member's_sign": {"agree": 2, "disagree": 0}, "on_each_pair's_order": {"agree": 1, "disagree": 0}, "mean_difference": 0.445, "mean_absolute_difference_as_percent_of_the_mean_size": 42.2, "mean_absolute_difference_in_changes_between_members_as_percent_of_their_mean_size": 42.9}, "ωB97M-V on a cluster against r²SCAN+rVV10": {"on_each_member's_sign": {"agree": 2, "disagree": 0}, "on_each_pair's_order": {"agree": 1, "disagree": 0}, "mean_difference": 0.115, "mean_absolute_difference_as_percent_of_the_mean_size": 10.9, "mean_absolute_difference_in_changes_between_members_as_percent_of_their_mean_size": 14.3}}}, {"quantity": "the largest rise on the whole way from the reactants to the products, any desorption included, in eV", "methods_and_checks": ["Plane-wave PAW DFT on slabs in VASP 6.6.1, with no zero-point terms. A learned potential proposed the structures, r²SCAN+rVV10 converged them, and any other method is a single point on those. Where 17 saddles from the same search were set against experiments, mostly for small molecules on silicon and metals, r²SCAN+rVV10's energy from the gas was off by 0.38 eV on average (70% of their mean size), and too low in 16. Against seven measured activation energies of eliminations from silanes, halodisilanes and germanes in the gas, r²SCAN+rVV10 with zero-point terms was off by 0.18 eV on average (8%), and missed our mark on the changes between like reactions (0.28 eV off, or about 100% of their mean size). On those molecules ωB97M-V (7%) and CCSD(T) (5%) met our marks. The highest step of one atom's removal didn't predict the measured activation energies of eight whole etches of Si and SiO₂, and missed our mark. Three of those, all by halogens or their atoms, had a stage for which no path to a stable product was found, and the other five were off by 0.8 eV on average (about 80%). These checks, and any counts of repeated searches, are from calculations in our DFT code, another code. The quickest 26 of 28 steps that were searched afresh in both codes had the same sort of outcome, though in one a search found only a part of the path. Their r²SCAN+rVV10 barriers and other energies differed by a mean 0.018 eV (under 2%), and by at most 0.05 eV but for two reaction energies (0.13 and 0.28 eV), whose searches probably found different products. The other 2 weren't compared. RPBE has no dispersion term, so can put a state that dispersion binds, as it does a large adsorbed molecule, far too high. The methods' agreement is therefore also counted without it. A value “on a cluster” is a hybrid's on the slab, corrected to the named method on a cluster that is cut from it, and so isn't independent of that hybrid's."], "members": [{"member": "0, (*O)₃Si(OH), bond to *O (a back bond)", "note": "It includes the relay's own desorption. In r²SCAN+rVV10 its surface after the step lies 0.27 eV above the lowest product found, so a better way to the gas may need up to that much less.", "r²SCAN+rVV10": 1.47, "CCSD(T) on a cluster": 1.48, "HSE06-D3(BJ)": 1.49, "rev-vdW-DF2": 1.52, "RPBE": 1.49, "ωB97M-V on a cluster": 1.47}, {"member": "1, (*O)₂Si(OH)₂, bond to *O (a back bond)", "note": "Only a later part of the step has a saddle."}, {"member": "2, (*O)Si(OH)₃, bond to *O (a back bond)", "note": "It includes the relay's own desorption.", "r²SCAN+rVV10": 2.04, "CCSD(T) on a cluster": 1.92, "HSE06-D3(BJ)": 2.01, "rev-vdW-DF2": 1.9, "RPBE": 1.52, "ωB97M-V on a cluster": 1.93}], "agreement": {"margin": 0.03, "all methods but CCSD(T) on a cluster and RPBE and ωB97M-V on a cluster": {"on_each_member's_sign": {"agree": 2, "disagree": 0}, "on_each_pair's_order": {"agree": 1, "disagree": 0}}, "all methods": {"on_each_member's_sign": {"agree": 2, "disagree": 0}, "on_each_pair's_order": {"agree": 0, "disagree": 0, "too_close_to_tell": 1}}, "HSE06-D3(BJ) against r²SCAN+rVV10": {"on_each_member's_sign": {"agree": 2, "disagree": 0}, "on_each_pair's_order": {"agree": 1, "disagree": 0}, "mean_difference": -0.005, "mean_absolute_difference_as_percent_of_the_mean_size": 1.4, "mean_absolute_difference_in_changes_between_members_as_percent_of_their_mean_size": 8.8}, "rev-vdW-DF2 against r²SCAN+rVV10": {"on_each_member's_sign": {"agree": 2, "disagree": 0}, "on_each_pair's_order": {"agree": 1, "disagree": 0}, "mean_difference": -0.045, "mean_absolute_difference_as_percent_of_the_mean_size": 5.4, "mean_absolute_difference_in_changes_between_members_as_percent_of_their_mean_size": 33.3}, "CCSD(T) on a cluster against r²SCAN+rVV10": {"on_each_member's_sign": {"agree": 2, "disagree": 0}, "on_each_pair's_order": {"agree": 1, "disagree": 0}, "mean_difference": -0.055, "mean_absolute_difference_as_percent_of_the_mean_size": 3.7, "mean_absolute_difference_in_changes_between_members_as_percent_of_their_mean_size": 22.8}, "RPBE against r²SCAN+rVV10": {"on_each_member's_sign": {"agree": 2, "disagree": 0}, "on_each_pair's_order": {"agree": 0, "disagree": 0, "too_close_to_tell": 1}, "mean_difference": -0.25, "mean_absolute_difference_as_percent_of_the_mean_size": 15.4, "mean_absolute_difference_in_changes_between_members_as_percent_of_their_mean_size": 94.7}, "ωB97M-V on a cluster against r²SCAN+rVV10": {"on_each_member's_sign": {"agree": 2, "disagree": 0}, "on_each_pair's_order": {"agree": 1, "disagree": 0}, "mean_difference": -0.055, "mean_absolute_difference_as_percent_of_the_mean_size": 3.1, "mean_absolute_difference_in_changes_between_members_as_percent_of_their_mean_size": 19.3}}}, {"quantity": "the saddle's energy from the gas, in eV", "methods_and_checks": ["Plane-wave PAW DFT on slabs in VASP 6.6.1, with no zero-point terms. A learned potential proposed the structures, r²SCAN+rVV10 converged them, and any other method is a single point on those. Where 17 saddles from the same search were set against experiments, mostly for small molecules on silicon and metals, r²SCAN+rVV10's energy from the gas was off by 0.38 eV on average (70% of their mean size), and too low in 16. Against seven measured activation energies of eliminations from silanes, halodisilanes and germanes in the gas, r²SCAN+rVV10 with zero-point terms was off by 0.18 eV on average (8%), and missed our mark on the changes between like reactions (0.28 eV off, or about 100% of their mean size). On those molecules ωB97M-V (7%) and CCSD(T) (5%) met our marks. The highest step of one atom's removal didn't predict the measured activation energies of eight whole etches of Si and SiO₂, and missed our mark. Three of those, all by halogens or their atoms, had a stage for which no path to a stable product was found, and the other five were off by 0.8 eV on average (about 80%). These checks, and any counts of repeated searches, are from calculations in our DFT code, another code. The quickest 26 of 28 steps that were searched afresh in both codes had the same sort of outcome, though in one a search found only a part of the path. Their r²SCAN+rVV10 barriers and other energies differed by a mean 0.018 eV (under 2%), and by at most 0.05 eV but for two reaction energies (0.13 and 0.28 eV), whose searches probably found different products. The other 2 weren't compared. RPBE has no dispersion term, so can put a state that dispersion binds, as it does a large adsorbed molecule, far too high. The methods' agreement is therefore also counted without it. A value “on a cluster” is a hybrid's on the slab, corrected to the named method on a cluster that is cut from it, and so isn't independent of that hybrid's."], "members": [{"member": "0, (*O)₃Si(OH), bond to *O (a back bond)", "r²SCAN+rVV10": -0.34, "CCSD(T) on a cluster": 0.02, "HSE06-D3(BJ)": -0.15, "rev-vdW-DF2": -0.22, "RPBE": 0.9, "ωB97M-V on a cluster": -0.09}, {"member": "1, (*O)₂Si(OH)₂, bond to *O (a back bond)", "note": "Only a later part of the step has a saddle."}, {"member": "2, (*O)Si(OH)₃, bond to *O (a back bond)", "r²SCAN+rVV10": -0.25, "CCSD(T) on a cluster": 0.08, "HSE06-D3(BJ)": -0.05, "rev-vdW-DF2": -0.2, "RPBE": 0.88, "ωB97M-V on a cluster": -0.02}], "agreement": {"margin": 0.03, "all methods but CCSD(T) on a cluster and RPBE and ωB97M-V on a cluster": {"on_each_member's_sign": {"agree": 2, "disagree": 0}, "on_each_pair's_order": {"agree": 0, "disagree": 0, "too_close_to_tell": 1}}, "all methods": {"on_each_member's_sign": {"agree": 0, "disagree": 2}, "on_each_pair's_order": {"agree": 0, "disagree": 0, "too_close_to_tell": 1}}, "HSE06-D3(BJ) against r²SCAN+rVV10": {"on_each_member's_sign": {"agree": 2, "disagree": 0}, "on_each_pair's_order": {"agree": 1, "disagree": 0}, "mean_difference": 0.195, "mean_absolute_difference_as_percent_of_the_mean_size": 66.1, "mean_absolute_difference_in_changes_between_members_as_percent_of_their_mean_size": 11.1}, "rev-vdW-DF2 against r²SCAN+rVV10": {"on_each_member's_sign": {"agree": 2, "disagree": 0}, "on_each_pair's_order": {"agree": 0, "disagree": 0, "too_close_to_tell": 1}, "mean_difference": 0.085, "mean_absolute_difference_as_percent_of_the_mean_size": 28.8, "mean_absolute_difference_in_changes_between_members_as_percent_of_their_mean_size": 77.8}, "CCSD(T) on a cluster against r²SCAN+rVV10": {"on_each_member's_sign": {"agree": 0, "disagree": 1, "too_close_to_tell": 1}, "on_each_pair's_order": {"agree": 1, "disagree": 0}, "mean_difference": 0.345, "mean_absolute_difference_as_percent_of_the_mean_size": 116.9, "mean_absolute_difference_in_changes_between_members_as_percent_of_their_mean_size": 33.3}, "RPBE against r²SCAN+rVV10": {"on_each_member's_sign": {"agree": 0, "disagree": 2}, "on_each_pair's_order": {"agree": 0, "disagree": 0, "too_close_to_tell": 1}, "mean_difference": 1.19, "mean_absolute_difference_as_percent_of_the_mean_size": 401.7, "mean_absolute_difference_in_changes_between_members_as_percent_of_their_mean_size": 122.2}, "ωB97M-V on a cluster against r²SCAN+rVV10": {"on_each_member's_sign": {"agree": 1, "disagree": 0, "too_close_to_tell": 1}, "on_each_pair's_order": {"agree": 1, "disagree": 0}, "mean_difference": 0.24, "mean_absolute_difference_as_percent_of_the_mean_size": 81.4, "mean_absolute_difference_in_changes_between_members_as_percent_of_their_mean_size": 22.2}}}, {"quantity": "the adsorption energy, in eV", "methods_and_checks": ["Plane-wave PAW DFT on slabs in VASP 6.6.1, with no zero-point terms. A learned potential proposed the structures, r²SCAN+rVV10 converged them, and any other method is a single point on those. Where 17 saddles from the same search were set against experiments, mostly for small molecules on silicon and metals, r²SCAN+rVV10's energy from the gas was off by 0.38 eV on average (70% of their mean size), and too low in 16. Against seven measured activation energies of eliminations from silanes, halodisilanes and germanes in the gas, r²SCAN+rVV10 with zero-point terms was off by 0.18 eV on average (8%), and missed our mark on the changes between like reactions (0.28 eV off, or about 100% of their mean size). On those molecules ωB97M-V (7%) and CCSD(T) (5%) met our marks. The highest step of one atom's removal didn't predict the measured activation energies of eight whole etches of Si and SiO₂, and missed our mark. Three of those, all by halogens or their atoms, had a stage for which no path to a stable product was found, and the other five were off by 0.8 eV on average (about 80%). These checks, and any counts of repeated searches, are from calculations in our DFT code, another code. The quickest 26 of 28 steps that were searched afresh in both codes had the same sort of outcome, though in one a search found only a part of the path. Their r²SCAN+rVV10 barriers and other energies differed by a mean 0.018 eV (under 2%), and by at most 0.05 eV but for two reaction energies (0.13 and 0.28 eV), whose searches probably found different products. The other 2 weren't compared. RPBE has no dispersion term, so can put a state that dispersion binds, as it does a large adsorbed molecule, far too high. The methods' agreement is therefore also counted without it. A value “on a cluster” is a hybrid's on the slab, corrected to the named method on a cluster that is cut from it, and so isn't independent of that hybrid's."], "members": [{"member": "0, (*O)₃Si(OH), bond to *O (a back bond)", "r²SCAN+rVV10": -1.36, "CCSD(T) on a cluster": -1.2, "HSE06-D3(BJ)": -1.27, "rev-vdW-DF2": -1.27, "RPBE": -0.58, "ωB97M-V on a cluster": -1.23}, {"member": "1, (*O)₂Si(OH)₂, bond to *O (a back bond)", "note": "Its own record lists a doubt. Its path starts with one bond already parted, for which no saddle was located.", "r²SCAN+rVV10": -1.38, "CCSD(T) on a cluster": -1.27, "HSE06-D3(BJ)": -1.33, "rev-vdW-DF2": -1.31, "RPBE": -0.69, "ωB97M-V on a cluster": -1.29}, {"member": "2, (*O)Si(OH)₃, bond to *O (a back bond)", "r²SCAN+rVV10": -1.34, "CCSD(T) on a cluster": -1.18, "HSE06-D3(BJ)": -1.29, "rev-vdW-DF2": -1.28, "RPBE": -0.65, "ωB97M-V on a cluster": -1.22}], "agreement": {"margin": 0.03, "all methods but CCSD(T) on a cluster and RPBE and ωB97M-V on a cluster": {"on_each_member's_sign": {"agree": 3, "disagree": 0}, "on_each_pair's_order": {"agree": 0, "disagree": 0, "too_close_to_tell": 3}}, "all methods": {"on_each_member's_sign": {"agree": 3, "disagree": 0}, "on_each_pair's_order": {"agree": 0, "disagree": 0, "too_close_to_tell": 3}}, "HSE06-D3(BJ) against r²SCAN+rVV10": {"on_each_member's_sign": {"agree": 3, "disagree": 0}, "on_each_pair's_order": {"agree": 1, "disagree": 0, "too_close_to_tell": 2}, "mean_difference": 0.0633, "mean_absolute_difference_as_percent_of_the_mean_size": 4.7, "mean_absolute_difference_in_changes_between_members_as_percent_of_their_mean_size": null}, "rev-vdW-DF2 against r²SCAN+rVV10": {"on_each_member's_sign": {"agree": 3, "disagree": 0}, "on_each_pair's_order": {"agree": 0, "disagree": 0, "too_close_to_tell": 3}, "mean_difference": 0.0733, "mean_absolute_difference_as_percent_of_the_mean_size": 5.4, "mean_absolute_difference_in_changes_between_members_as_percent_of_their_mean_size": null}, "CCSD(T) on a cluster against r²SCAN+rVV10": {"on_each_member's_sign": {"agree": 3, "disagree": 0}, "on_each_pair's_order": {"agree": 1, "disagree": 0, "too_close_to_tell": 2}, "mean_difference": 0.143, "mean_absolute_difference_as_percent_of_the_mean_size": 10.5, "mean_absolute_difference_in_changes_between_members_as_percent_of_their_mean_size": null}, "RPBE against r²SCAN+rVV10": {"on_each_member's_sign": {"agree": 3, "disagree": 0}, "on_each_pair's_order": {"agree": 1, "disagree": 0, "too_close_to_tell": 2}, "mean_difference": 0.72, "mean_absolute_difference_as_percent_of_the_mean_size": 52.9, "mean_absolute_difference_in_changes_between_members_as_percent_of_their_mean_size": null}, "ωB97M-V on a cluster against r²SCAN+rVV10": {"on_each_member's_sign": {"agree": 3, "disagree": 0}, "on_each_pair's_order": {"agree": 1, "disagree": 0, "too_close_to_tell": 2}, "mean_difference": 0.113, "mean_absolute_difference_as_percent_of_the_mean_size": 8.3, "mean_absolute_difference_in_changes_between_members_as_percent_of_their_mean_size": null}}}, {"quantity": "the reaction energy, in eV", "methods_and_checks": ["Plane-wave PAW DFT on slabs in VASP 6.6.1, with no zero-point terms. A learned potential proposed the structures, r²SCAN+rVV10 converged them, and any other method is a single point on those. Where 17 saddles from the same search were set against experiments, mostly for small molecules on silicon and metals, r²SCAN+rVV10's energy from the gas was off by 0.38 eV on average (70% of their mean size), and too low in 16. Against seven measured activation energies of eliminations from silanes, halodisilanes and germanes in the gas, r²SCAN+rVV10 with zero-point terms was off by 0.18 eV on average (8%), and missed our mark on the changes between like reactions (0.28 eV off, or about 100% of their mean size). On those molecules ωB97M-V (7%) and CCSD(T) (5%) met our marks. The highest step of one atom's removal didn't predict the measured activation energies of eight whole etches of Si and SiO₂, and missed our mark. Three of those, all by halogens or their atoms, had a stage for which no path to a stable product was found, and the other five were off by 0.8 eV on average (about 80%). These checks, and any counts of repeated searches, are from calculations in our DFT code, another code. The quickest 26 of 28 steps that were searched afresh in both codes had the same sort of outcome, though in one a search found only a part of the path. Their r²SCAN+rVV10 barriers and other energies differed by a mean 0.018 eV (under 2%), and by at most 0.05 eV but for two reaction energies (0.13 and 0.28 eV), whose searches probably found different products. The other 2 weren't compared. RPBE has no dispersion term, so can put a state that dispersion binds, as it does a large adsorbed molecule, far too high. The methods' agreement is therefore also counted without it. A value “on a cluster” is a hybrid's on the slab, corrected to the named method on a cluster that is cut from it, and so isn't independent of that hybrid's."], "members": [{"member": "0, (*O)₃Si(OH), bond to *O (a back bond)", "note": "It's to the lowest product found, which is at another bond or site than the path. The path's own is +0.11 eV in r²SCAN+rVV10.", "r²SCAN+rVV10": -0.16, "HSE06-D3(BJ)": -0.05, "rev-vdW-DF2": -0.07, "RPBE": 0.32}, {"member": "1, (*O)₂Si(OH)₂, bond to *O (a back bond)", "note": "Its own record lists a doubt. It's to the lowest product found. The path's own is -0.14 eV in r²SCAN+rVV10.", "r²SCAN+rVV10": -0.38, "HSE06-D3(BJ)": -0.29, "rev-vdW-DF2": -0.31, "RPBE": 0.15}, {"member": "2, (*O)Si(OH)₃, bond to *O (a back bond)", "r²SCAN+rVV10": 0.69, "CCSD(T) on a cluster": 0.74, "HSE06-D3(BJ)": 0.72, "rev-vdW-DF2": 0.61, "RPBE": -0.16, "ωB97M-V on a cluster": 0.71}], "agreement": {"margin": 0.03, "all methods but RPBE and CCSD(T) on a cluster and ωB97M-V on a cluster": {"on_each_member's_sign": {"agree": 3, "disagree": 0}, "on_each_pair's_order": {"agree": 3, "disagree": 0}}, "all methods": {"on_each_member's_sign": {"agree": 0, "disagree": 3}, "on_each_pair's_order": {"agree": 1, "disagree": 2}}, "HSE06-D3(BJ) against r²SCAN+rVV10": {"on_each_member's_sign": {"agree": 3, "disagree": 0}, "on_each_pair's_order": {"agree": 3, "disagree": 0}, "mean_difference": 0.0767, "mean_absolute_difference_as_percent_of_the_mean_size": 18.7, "mean_absolute_difference_in_changes_between_members_as_percent_of_their_mean_size": 7.5}, "rev-vdW-DF2 against r²SCAN+rVV10": {"on_each_member's_sign": {"agree": 3, "disagree": 0}, "on_each_pair's_order": {"agree": 3, "disagree": 0}, "mean_difference": 0.0267, "mean_absolute_difference_as_percent_of_the_mean_size": 19.5, "mean_absolute_difference_in_changes_between_members_as_percent_of_their_mean_size": 15.9}, "RPBE against r²SCAN+rVV10": {"on_each_member's_sign": {"agree": 0, "disagree": 3}, "on_each_pair's_order": {"agree": 1, "disagree": 2}, "mean_difference": 0.0533, "mean_absolute_difference_as_percent_of_the_mean_size": 151.2, "mean_absolute_difference_in_changes_between_members_as_percent_of_their_mean_size": 129.0}}}]}